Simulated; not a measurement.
{"property": "XPS core-level shifts at a defect", "host": "silicon", "formula": "Si", "space_group": "Fd-3m", "defect": "C on a site of Si next to In on a site of Si", "symbol": "C_Si–In_Si(-1)", "charge": -1, "series": ["Core-level shifts of C in silicon", "Core-level shifts of In in silicon", "Core-level shifts of the host's atoms around a guest on a site of Si next to In on a site of Si in silicon"], "method": "Every value is calculated by DFT, and not measured, in the plane-wave PAW program VASP 6.6.1. The cell has 216 sites, on a lattice from r²SCAN in our DFT code, with one mean-value k-point, a cutoff of 410 eV and the PAW files C, In_d and Si_GW. The start is the lowest state of this charge in an earlier search of many sites, shapes and spins, in r²SCAN and HSE06. Its relaxation is in the meta-GGA r²SCAN, as a closed shell. That state's bonds, charges and core levels are used to choose at most three atoms, within 5.5 Å of the defect. On that structure, r²SCAN, the screened hybrid HSE06 and the GGA PBEsol give each one's binding energy as the difference of two total energies (ΔSCF), without and with a whole core hole. Its electron leaves the cell, the valence electrons relax, and the atoms and the other core electrons are held. The hole has no spin, and there is no spin–orbit coupling. Such an energy holds a constant of the PAW file, so only its shift is given, from a reference in the same supercell. Our own code aligns each cell with the perfect one by its far atoms' core levels, and takes out the potential of a charged defect's images, as Kumagai and Oba's point charges (Phys. Rev. B 89, 195205) in the crystal's calculated static permittivity. The warm-ups start from neutral atoms' density, which in a charged cell draws a harmless warning from VASP's mixer (BRMIX).", "definitions": "A positive shift is to a higher binding energy. It's that between two peaks of one sample, with one Fermi level, in the limit of few defects. A defect that moves the Fermi level also moves all the peaks together, which isn't counted. A charged defect's own potential is counted, with no screening by free carriers or by a nearby defect of the other sign. The initial-state part is from the Kohn–Sham core level in the ground state, and the screening part is the rest, which is negative where the electrons screen the hole better than at the reference. The final state is the one that an SCF with a closed shell reached, and there are no satellites, widths or intensities. Few atoms lie beside a dilute defect, so a shift doesn't show that its peak could be seen. A small v is a vacancy.", "lab_check": "This method missed its lab check, whose mark was a mean miss of 25%. On 36 shifts of a host's atom with one or two known bonds changed, r²SCAN's mean miss was 0.63 eV, or 56% of the measured shifts' mean size (59% in HSE06 and 52% in PBEsol). Of the 34 that were measured at 0.3 eV or more, it gave 33 the right sign and 1 almost no shift, but it gave the smaller shift of Si–H in silicon the wrong sign. All are lines of O, C, Si, Ge or As, so no metal's line was checked, and none was measured at a lone defect in a bulk crystal. They are of the same bond at a surface, at an interface or in a film, where its strain, screening and charge differ. Our shift was too large in 13 of the 14 where our defect was charged (mostly O–H), and too small in 15 of the 22 where it was neutral. On 6 shifts between two forms of a guest, mostly in heavily doped or implanted samples, r²SCAN's mean miss was 2.55 eV (89%), with every sign right. Most of that miss is from two shifts in SiO₂ between forms of opposite charge, which it made about 2.5 times too large.", "known_error": "In our tests in r²SCAN, a cell about twice as large moved 35 shifts at 16 charged defects by a mean 0.02 eV (1.5% of their mean size) and at most 0.08, and 12 shifts at 6 neutral ones by a mean 0.04 eV (6%) and at most 0.15, at a deep defect in silicon. A cutoff of 600 eV with harder PAW files for the light elements moved 20 shifts by a mean 0.01 eV (0.7%). Like atoms' core levels in the perfect cells differ by up to 0.04 eV, and mostly by under 0.01, so a shift of under 0.1 eV means little. Searching 61 defects again, with three times the random moves, found a lower state at 7 of their 183 stable charges (4%).", "notes": ["With one k-point, atoms that should be alike beside a deep defect in silicon can differ in their places and shifts, and the most shifted of them is the one given. ", "In our tests on a few gas molecules, the frozen core of this PAW file for Si made Si 2p shifts about 10% larger than all-electron ΔSCF's in PySCF with bonds to F or Cl, and about 20% with bonds to O."], "lines": [{"line": "C 1s", "atom": "C1", "which": "the defect's own C", "neighbours_in_r²SCAN": "3 Si at 1.95 Å and 1 In at 2.31 Å", "against": "the line of C_Si(0) in the same crystal", "shift_eV": {"r²SCAN": -1.02, "HSE06": -1.04, "PBEsol": -0.93}, "agreement_between_methods": "The three methods agree on the sign. They span 0.11 eV, or 11% of their mean size.", "parts_in_r²SCAN_eV": {"initial_state": -0.99, "screening": -0.03}, "alignment_and_images_included_in_r²SCAN_eV": -0.19, "reference_sites_in_r²SCAN": [{"neighbours": "4 Si at 2.01 to 2.02 Å"}]}, {"line": "In 3d", "atom": "In2", "which": "the defect's own In", "neighbours_in_r²SCAN": "1 C at 2.31 Å and 3 Si at 2.56 Å", "against": "the line of In_Si(-1) in the same crystal", "shift_eV": {"r²SCAN": 0.37, "HSE06": 0.37, "PBEsol": 0.32}, "agreement_between_methods": "The three methods agree on the sign. They span 0.05 eV, or 14% of their mean size.", "parts_in_r²SCAN_eV": {"initial_state": 0.23, "screening": 0.14}, "alignment_and_images_included_in_r²SCAN_eV": -0.03, "reference_sites_in_r²SCAN": [{"neighbours": "4 Si at 2.52 Å"}]}, {"line": "Si 2p", "atom": "Si6", "which": "the Si whose bonds the defect changes most, or one of several such, which is on or near a site of its own, 2.6 Å from the nearest part of the defect", "neighbours_in_r²SCAN": "3 Si at 2.33 to 2.35 Å and 1 In at 2.56 Å", "against": "the line of Si in the perfect crystal", "shift_eV": {"r²SCAN": -0.79, "HSE06": -0.8, "PBEsol": -0.71}, "agreement_between_methods": "The three methods agree on the sign. They span 0.09 eV, or 12% of their mean size.", "parts_in_r²SCAN_eV": {"initial_state": -0.72, "screening": -0.07}, "alignment_and_images_included_in_r²SCAN_eV": -0.21, "reference_sites_in_r²SCAN": [{"neighbours": "4 Si at 2.36 Å"}]}], "structure_in_r²SCAN": {"shape": "One C lies on a 4-fold site of Si, with 3 Si at 1.95 Å and 1 In at 2.31 Å. One In lies 0.32 Å from a 4-fold site of Si, with 1 C at 2.31 Å and 3 Si at 2.56 Å. Those two atoms are 2.31 Å apart.", "largest_force_eV_per_Å": 0.02, "triplet_above_the_closed_shell_at_this_structure_and_k_point_eV": 1.05, "nearest_and_most_shifted_atoms": {"columns": "atom, x, y and z (Å from the defect's middle), and initial-state shift (eV; C 1s, In 3d and Si 2p) from its own site in the perfect crystal, or for one of the defect's own atoms from its reference", "rows": ["C1 -0.667 0.668 0.667 -0.99", "In2 0.667 -0.668 -0.667 +0.23", "Si3 -1.714 1.711 -0.598 +0.25", "Si4 0.598 1.712 1.714 +0.25", "Si5 -1.712 -0.600 1.712 +0.24", "Si6 2.246 -2.245 0.588 -0.72", "Si7 -0.587 -2.245 -2.245 -0.72", "Si8 2.247 0.587 -2.247 -0.71", "Si9 -3.197 3.197 0.520 -0.28", "Si10 -0.520 3.197 3.198 -0.28", "Si11 -3.197 0.519 3.197 -0.28", "Si12 -0.503 3.145 -2.125 -0.19", "Si13 2.125 3.145 0.504 -0.19", "Si14 -3.144 -2.124 0.500 -0.19", "Si15 -0.500 -2.124 3.144 -0.19", "Si16 -3.144 0.501 -2.125 -0.18", "Si17 0.868 1.897 -3.587 -0.36", "Si18 -1.898 -3.588 -0.869 -0.36", "Si19 0.870 -3.588 1.898 -0.36", "Si20 -1.900 -0.871 -3.589 -0.36", "Si21 3.589 -0.871 1.900 -0.36"]}, "references": {"C_Si(0)": "One C lies on a 4-fold site of Si, with 4 Si at 2.01 to 2.02 Å.", "In_Si(-1)": "One In lies on a 4-fold site of Si, with 4 Si at 2.52 Å."}, "primitive_cell_Å": ["0.0000 2.7221 -2.7221", "-2.7221 -2.7221 0.0000", "0.0000 2.7221 2.7221"], "supercell_matrix": [[-3, -6, -3], [-3, 0, 3], [-3, 0, -3]], "nearest_image_Å": 16.3}, "run_times": ["r²SCAN relaxation in VASP, with core levels and a triplet's single point, 2 runs (216 atoms): 1,166 to 1,201 s each on 16 vCPUs (AMD EPYC).", "r²SCAN relaxation of the perfect cell in VASP, with core levels and Bader charges (216 atoms): 645 s on 16 vCPUs (AMD EPYC).", "r²SCAN relaxation in VASP, with core levels, a triplet's single point and Bader charges (216 atoms): 1,351 s on 16 vCPUs (AMD EPYC).", "r²SCAN single point in VASP, and its Bader charges in critic2 (216 atoms): 600 s on 16 vCPUs (AMD EPYC).", "r²SCAN single points without a core hole and with each, in VASP, from a semilocal warm-up, 4 runs (216 atoms): 972 to 4,070 s each on 16 vCPUs (AMD EPYC).", "HSE06 single point without a core hole, in VASP, from a semilocal warm-up, 4 runs (216 atoms): 1,360 to 2,145 s each on 16 vCPUs (AMD EPYC).", "HSE06 single point with a core hole, in VASP, from a semilocal warm-up, 6 runs (216 atoms): 1,165 to 2,474 s each on 16 vCPUs (AMD EPYC, Intel Xeon).", "PBEsol single points without a core hole and with each, in VASP, from a semilocal warm-up, 4 runs (216 atoms): 415 to 1,459 s each on 16 vCPUs (AMD EPYC).", "PBEsol single point without a core hole, in VASP, from a semilocal warm-up (216 atoms): 205 s on 16 vCPUs (AMD EPYC)."]}